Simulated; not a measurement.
{"subject": "Segregation of Si in place of Mo to the coincidence interface of tetragonal MoSi2(110) with Ti(0001)", "series": ["Guests in place of Mo at the coincidence interface of tetragonal MoSi2(110) with Ti(0001), in which the guest changes", "Si in place of Mo at the interfaces of MoSi2 (C11b), in which the other material or the faces that meet changes"], "method": "Plane-wave PAW r²SCAN, at a cutoff of 450 eV, with no spin–orbit coupling, zero-point energy or entropy. The periodic cell has 108 sites and one guest for every 0.71 nm² of the interface, 9.0 Å from its images. Its size is fixed, and its second interface, whose atoms are held, is 13.5 Å away across the MoSi2. The learned potential PET-MAD proposed forms at the interface from 36 starts. r²SCAN relaxed 2 of those forms, mostly the likeliest to be lowest. The perfect crystal, in a cell of 81 sites, was searched likewise. A guest beside a vacancy wasn't tried, and a large one may lie lower there. Nor was it tried on the sites of the Ti or inside that, where it may lie lower. Relaxations ran to 0.015 eV/Å, looser than the program's default, on 6 k-points with a Gaussian smearing of 0.25 eV. Each energy is a single point on 35 k-points, at a smearing of 0.15 eV, with a search for lower electronic states, extrapolated to no smearing. In those the program solves a few k-points and interpolates to the rest, which isn't its default, and the search's trials take a coarser mesh. The other cells' meshes are about as dense. The other methods are such single points on r²SCAN's lowest structures, scaled to their own volume of MoSi2: PBEsol (330 eV, lengths × 0.9978) and RPBE (330 eV, lengths × 1.0101). Neighbours are an element's atoms up to 1.25 times as far as its nearest. A Bader charge is left out where the program warned that the basins are ill-defined. A segregation energy is a form's energy less that of the guest's lowest form in the perfect crystal, so a negative one means that the interface binds it. The perfect crystal's lowest form was also relaxed in r²SCAN in a cell of 432 sites. That changes its lowest energy by -0.42 eV in r²SCAN, -0.34 eV in PBEsol and -0.31 eV in RPBE, and the segregation energies count from there. Whether the guest would dissolve or precipitate isn't tested.", "known_errors": "In our tests on 6 cases at interfaces, twice the area moved the lowest segregation energy by 0.04 eV on average (8% of the mean size, and at most 0.11 eV), and the change in the work of separation by 0.07 eV on average (8% of the mean size, and at most 0.18 eV). Harder searches on other potentials found a form over 0.05 eV lower, in the bulk or at the interface, in none of 20 random cases, and on the faces in 4 of 20. None of those tests had a compound wire or SiO2. In MoSi2 and WSi2 a defect's energy can converge slowly with the cell's size. So a weak binding's sign may differ at a lower coverage. ", "lab_check": "Too few measurements could be compared to pass or fail our segregation energies at interfaces. Against the only one, a loosely measured enthalpy at Al's interface with Al₂O₃, r²SCAN bound the guest too weakly, by 57% of the measured size.", "clean_interface": {"method": "r²SCAN", "surface_cells_of_wire_and_partner": [4, 9], "angle_between_their_shortest_lattice_vectors_deg": 0.1, "wire_strain_percent": 0, "partner_principal_strains_percent": [2.8, 2.5], "wire_thickness_A": 13.5, "partner_thickness_A": 9.2, "wire_atoms_in_a_full_layer": 12, "wire_atoms_added_at_the_interface": 0, "wires_outer_layers": [{"atoms": 12, "spacing_from_the_partners_first_layer_A": 2.31}], "pairs_across_the_interface": {"Mo-Ti": {"shortest_A": 2.55, "within_3.77_A": {"pairs_per_nm2": 26.8, "mean_A": 3.3}}, "Si-Ti": {"shortest_A": 2.43, "within_3.25_A": {"pairs_per_nm2": 24.0, "mean_A": 2.73}}}, "work_of_separation_J_m2": 3.98, "work_of_parting_one_layer_within_the_wire_J_m2": 3.75, "found_by": "learned potentials' searches over translations and the number of the wire's formula units, with the lowest forms relaxed in r²SCAN. The orientation and termination were chosen, and the interface was kept sharp."}, "in_the_perfect_crystal": [{"form": "in place of Mo", "r²SCAN": {"site_without_the_guest": {"neighbours": "10 Si at a mean 2.60 Å and 4 Mo at a mean 3.20 Å", "Voronoi_volume_A3": 13.3}, "guest_off_that_site_A": 0.4, "guest_to_neighbours_A": {"Si": [2.43, 2.43, 2.64, 2.64, 2.68, 2.68, 2.68, 2.69, 2.97, 2.97], "Mo": [2.92, 2.92, 3.54, 3.54]}, "guest_Voronoi_volume_A3": 13.9, "largest_move_of_the_host_A": 0.17, "guest_Bader_charge_e": 0.02}}], "at_the_interface": [{"form": "in place of Mo, 1.1 Å from the plane (the roomiest site)", "such_places_per_nm2": 1.41, "r²SCAN": {"site_without_the_guest": {"neighbours": "1 Ti at a mean 2.55 Å, 8 Si at a mean 2.65 Å and 2 Mo at a mean 3.22 Å", "Voronoi_volume_A3": 14.7}, "guest_off_that_site_A": 0.56, "guest_to_neighbours_A": {"Si": [2.33, 2.34, 2.86, 2.86, 2.88, 2.88], "Ti": [2.48], "Mo": [2.81, 2.81]}, "guest_Voronoi_volume_A3": 14.5, "largest_move_of_the_host_A": 0.64, "segregation_energy_eV": -4.55}}, {"form": "in place of Mo, 3.5 Å from the plane (the tightest site)", "such_places_per_nm2": 1.41, "r²SCAN": {"site_without_the_guest": {"neighbours": "10 Si at a mean 2.60 Å and 4 Mo at a mean 3.19 Å", "Voronoi_volume_A3": 13.1}, "guest_off_that_site_A": 0.31, "guest_to_neighbours_A": {"Si": [2.45, 2.49, 2.49, 2.61, 2.65, 2.67, 2.74, 2.77, 2.78], "Mo": [2.89, 2.92, 3.4, 3.43]}, "guest_Voronoi_volume_A3": 13.7, "largest_move_of_the_host_A": 0.22, "guest_Bader_charge_e": -0.05, "segregation_energy_eV": -0.99}}], "lowest_form": {"segregation_energy_eV": {"r²SCAN": -4.55, "PBEsol": -4.18, "RPBE": -4.06}, "agreement": "The methods agree on the sign. In r²SCAN, PBEsol and RPBE the interface binds the guest. They span 0.49 eV, or 11% of the largest."}, "cohesion": {"method": "The cell is parted between its two materials by 13 Å of vacuum, with a dipole correction, and relaxed. The change in the work of separation is the guest's energy on the faces less that in its lowest form at the interface (Rice and Wang's measure), so a positive one strengthens it and a negative one embrittles it. This is ideal brittle parting, with no plasticity, and it matters only as far as the guest gathers there. r²SCAN relaxed 4 of the potential's forms on the faces. The two materials stay joined at the cell's second interface.", "lab_check": "This sort missed its lab check, of the sign of a guest's effect on adhesion. With the guest in the lowest form that counted on either face, r²SCAN (in some cases r²SCAN+rVV10) had the right sign in 12 of 13 cases where it lowers a measured adhesion, and in 6 of 11 where it raises one (3 of 11 before we found values on oxides' faces unsound, and stopped counting them). With the guest kept on the wire's face those were 9 of 13 and 9 of 11. Most of the measurements are loose, and a bare face can be far more reactive than a real one.", "doubts": ["Some of these results are doubtful; see the notes after them."], "with_the_guest_on_the_face_of_the_wire": {"form": "in place of Mo, 0.2 Å beneath the outermost plane of the face of MoSi2", "r²SCAN": {"site_without_the_guest": {"neighbours": "8 Si at a mean 2.59 Å and 2 Mo at a mean 3.15 Å"}, "guest_to_neighbours_A": {"Si": [2.5, 2.5, 2.71, 2.72, 2.74, 2.74, 2.74, 2.74], "Mo": [2.98, 2.99]}, "largest_move_of_the_host_A": 0.15, "guest_Bader_charge_e": -0.22, "change_in_work_function_eV": 0.24, "segregation_energy_eV": -4.26}, "change_in_work_of_separation_eV_per_guest": {"r²SCAN": 0.3, "PBEsol": 0.13, "RPBE": 0.16}, "at_this_coverage": {"r²SCAN": {"J_m2": 0.07, "percent_of_the_clean_work": 1.7}}, "agreement": "The methods agree on the sign. In r²SCAN, PBEsol and RPBE it raises the work of this parting, which isn't the easiest. They span 0.17 eV, or 57% of the largest."}, "with_the_guest_on_the_face_of_the_other_material": {"form": "1.2 Å beyond the outermost plane of the face of Ti, with one Mo site left empty on the other face", "r²SCAN": {"site_without_the_guest": {"neighbours": "8 Si at a mean 2.59 Å and 2 Mo at a mean 3.15 Å"}, "guest_to_neighbours_A": {"Ti": [2.44, 2.52, 2.53]}, "largest_move_of_the_host_A": 0.63, "change_in_work_function_eV": 0.28, "segregation_energy_eV": -4.46}, "change_in_work_of_separation_eV_per_guest": {"r²SCAN": 0.09, "PBEsol": 0.02, "RPBE": 0.09}, "at_this_coverage": {"r²SCAN": {"J_m2": 0.02, "percent_of_the_clean_work": 0.5}}, "agreement": "In r²SCAN and RPBE it raises the work of separation of the interface. In PBEsol the value is within 0.05 eV of zero. They span 0.07 eV, or 78% of the largest."}, "notes_on_the_results": {"doubts": ["In r²SCAN, PBEsol and RPBE, on the faces, the cell without the guest is magnetic, and the guest can change its moments.", "The clean MoSi2 parts more easily within itself, so this isn't where the joint would break, and its own atoms may also gain by staying on the other face."]}}, "structure": {"about": "The lowest form at the interface, relaxed in r²SCAN, in Å, from the guest outwards. The interface is normal to z.", "cell": [[9.035, 0.0, 0.0], [4.496, 7.837, 0.0], [-0.394, -0.228, 22.774]], "atoms": "Si 0.00 0.00 0.00; Si -1.18 -0.68 -1.90; Si 1.19 0.69 -1.89; Ti 0.04 0.02 2.48; Mo 1.12 -1.92 -1.72; Mo -1.11 1.92 -1.72; Si 0.06 -2.73 0.84; Si -2.34 1.41 0.84; Si -0.03 2.76 0.83; Si 2.38 -1.40 0.84; Si -2.44 -1.41 0.88; Si 2.47 1.43 0.92; Si -1.12 -3.26 -1.70; Si -3.38 0.65 -1.70; Si 3.40 -0.64 -1.70; Si 1.13 3.27 -1.70; Mo 0.01 0.01 -4.02; Ti -1.47 -2.58 2.97; Ti -2.97 0.01 2.97; Ti 1.51 -2.57 2.99; Ti -1.47 2.59 2.99; Ti 2.99 -0.03 2.99; Ti 1.46 2.61 2.99; Mo -3.36 -1.94 -1.78; Mo 3.37 1.95 -1.78; Mo -2.23 -3.91 0.49; Mo -4.51 0.01 0.49; Si 0.02 -2.60 -4.00; Si -2.25 1.31 -4.00; Si 2.26 -1.30 -4.01; Si -0.01 2.61 -4.01; Si -2.27 -1.32 -4.07; Si 2.29 1.33 -4.08; Si -4.54 -2.63 0.23; Si 4.56 2.64 0.23; Ti 1.37 -0.83 5.11; Ti -0.03 1.60 5.11; Ti -1.43 -0.82 5.12; Ti -4.46 -2.58 2.69; Ti 4.53 2.62 2.69; Mo 4.52 0.00 -4.01; Mo 2.25 3.92 -4.01; Ti 3.11 1.80 5.10; Ti 0.02 -3.57 5.13; Ti -3.09 1.79 5.13; Si -1.10 -0.64 -6.28; Si 1.14 0.66 -6.29; Si -4.49 -2.60 -4.00; Si 4.50 2.61 -4.02; Mo 1.14 -1.96 -6.26; Mo -1.13 1.96 -6.26; Si -5.67 -3.28 -1.80; Si 5.68 3.29 -1.80; Ti -3.09 -3.40 5.12; Ti -4.49 -0.98 5.12; Si -1.12 -3.28 -6.30; Si -3.40 0.66 -6.30; Si 3.41 -0.63 -6.30; Si 1.14 3.27 -6.30; Mo -3.38 -1.96 -6.26; Mo 3.39 1.97 -6.29; Ti -0.04 -0.02 7.46; Mo -6.76 -3.91 0.46; Ti 3.01 -0.02 7.31; Ti 1.47 2.62 7.31; Ti -1.48 -2.57 7.42; Ti -2.97 0.00 7.42; Ti 1.57 -2.64 7.43; Ti -1.51 2.68 7.43; Mo 0.03 0.02 -8.50; Ti -5.91 -3.42 5.13; Mo 6.77 3.92 -4.01; Si -2.28 -1.32 -8.48; Si 2.27 -1.30 -8.56; Si 0.00 2.61 -8.56; Si 0.02 -2.61 -8.56; Si -2.26 1.32 -8.56; Si 2.28 1.32 -8.64; Si -5.65 -3.27 -6.27; Si 5.64 3.27 -6.28; Ti 4.55 2.64 7.37; Ti -4.56 -2.64 7.45; Mo 4.52 0.01 -8.55; Mo 2.26 3.92 -8.55; Ti 1.55 -0.83 9.66; Ti 0.05 1.76 9.66; Si -4.47 -2.59 -8.48; Ti -1.53 -0.88 9.82; Ti 3.00 1.74 9.37; Si 4.50 2.61 -8.64; Ti 0.00 -3.53 9.67; Ti -3.07 1.76 9.67; Si -1.14 -0.66 -10.52; Ti -3.01 -3.54 9.61; Ti -4.57 -0.85 9.61; Mo 1.13 -1.95 -10.74; Mo -1.13 1.96 -10.74; Si 1.07 0.62 -10.92; Mo -3.37 -1.95 -10.72; Si -1.14 -3.21 -10.94; Si -3.35 0.61 -10.94; Si 3.42 -0.72 -10.94; Si 1.08 3.33 -10.94; Mo 6.75 3.91 -8.50; Mo 3.39 1.96 -10.85; Ti -6.02 -3.49 9.83; Si -5.61 -3.25 -10.51; Si 5.71 3.31 -10.91"}, "run_times": ["relaxations with the learned potential PET-MAD, which propose the guest's sites, 3 runs (81 to 108 atoms): 64 to 144 s each on 16 vCPUs (AMD EPYC).", "r²SCAN relaxation, 7 runs (81 to 108 atoms): 62 to 457 s each on 8 vCPUs (AMD EPYC, Intel Xeon).", "r²SCAN single point, with a search for lower electronic states, in the DFT code, 7 runs (81 to 108 atoms): 231 to 1,582 s each on 8 vCPUs (AMD EPYC, Intel Xeon).", "PBEsol stresses of the perfect crystal, for its lattice, in the DFT code (3 atoms): 20 s on 16 vCPUs (AMD EPYC).", "PBEsol single point, with a search for lower electronic states, in the DFT code, 6 runs (81 to 108 atoms): 78 to 403 s each on 8 vCPUs (AMD EPYC, Intel Xeon).", "RPBE stresses of the perfect crystal, for its lattice, in the DFT code (3 atoms): 19 s on 16 vCPUs (AMD EPYC).", "RPBE single point, with a search for lower electronic states, in the DFT code, 6 runs (81 to 108 atoms): 88 to 262 s each on 8 vCPUs (AMD EPYC).", "r²SCAN relaxation, in which at least one calculation stopped for want of memory, 8 runs: 247 to 842 s each on 8 vCPUs (AMD EPYC, Intel Xeon).", "r²SCAN relaxation, 6 runs (108 atoms): 23 to 42 s each on one H200.", "r²SCAN single point, with a search for lower electronic states, in the DFT code, 2 runs (108 atoms): 67 to 89 s each on one H200.", "r²SCAN relaxation, 3 runs (108 to 432 atoms): 28 to 41 s each on one H100.", "r²SCAN single point, with a search for lower electronic states, in the DFT code (108 atoms): 2,981 s on 16 vCPUs (AMD EPYC).", "PBEsol single point, with a search for lower electronic states, in the DFT code, 3 runs (108 to 432 atoms): 21 to 42 s each on one H100.", "PBEsol single point, with a search for lower electronic states, in the DFT code, 2 runs (108 atoms): 35 to 39 s each on one H200.", "RPBE single point, with a search for lower electronic states, in the DFT code, 3 runs (108 to 432 atoms): 20 to 42 s each on one H100.", "RPBE single point, with a search for lower electronic states, in the DFT code, 2 runs (108 atoms): 34 to 40 s each on one H200.", "rev-vdW-DF2 stresses of the perfect crystal, for its lattice, in the DFT code (3 atoms): 36 s on 16 vCPUs (Intel Xeon).", "rev-vdW-DF2 single point, with a search for lower electronic states, in the DFT code, 2 runs (81 atoms): 112 to 207 s each on 8 vCPUs (AMD EPYC, Intel Xeon).", "r²SCAN single point, with a search for lower electronic states, in the DFT code, 2 runs (432 atoms): 45 to 69 s each on one H100.", "rev-vdW-DF2 single point, with a search for lower electronic states, in the DFT code, 2 runs (432 atoms): 21 to 34 s each on one H100."]}